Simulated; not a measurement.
{"formula": "BaGa2Se4", "space_group": "Cccm", "property": "infrared spectrum", "method": {"name": "r²SCAN+rVV10, from the harmonic vibrations at Γ and the Born charges, with the response to a field in r²SCAN", "program": "dft", "known_error": "In our tests of r²SCAN on 200 measured infrared and Raman lines of 41 crystals, half of the frequencies were within 1.6% and nine in ten within 7%, soft ones worst, but no intensity was compared with a measurement."}, "notes": ["By symmetry, the optical modes are 5Ag + 6B1g + 5B2g + 5B3g, seen in Raman spectra alone; 3B1u + 6B2u + 6B3u, seen in infrared spectra alone; and 3Au, seen in neither.", "The lines are at their harmonic, transverse frequencies. Stability away from Γ wasn't calculated. Intensities are areas, averaged over directions and for a mole of the formula as it's written. A relative one has the largest as 100, and is null where symmetry forbids the line. Brackets give the direction of the field that is absorbed. Only the main shares of the kinetic energy are given. A line with no motion named may still stretch bonds.", "The remaining notes are on the crystal's structure and ground state.", "The gap in r²SCAN+rVV10 is typically 20 to 30% too narrow, by our tests."], "structure": {"cell": {"a": 6.269, "b": 11.282, "c": 11.337}, "sites": [["Ba", "4a", 0, 0, 0.25], ["Ga", "8l", 0.0007, 0.2576, 0], ["Se", "8k", 0.25, 0.25, 0.1629], ["Se", "8l", 0.2401, 0.9132, 0]], "relaxed_in": "r²SCAN+rVV10", "starting_structure": "a calculated one from the Materials Project"}, "values": {"infrared_active_lines": 15, "strongest_line_cm-1": 214, "its_intensity_km_per_mol": 525, "total_intensity_km_per_mol": 1307, "highest_polar_longitudinal_frequency_cm-1": 279, "lines": [{"frequency_cm-1": 33, "symmetry": "B3g", "relative_intensity": null, "raman_active": true, "kinetic_energy": "Ba 71%, Se 29%"}, {"frequency_cm-1": 46, "symmetry": "B2u (∥ b)", "relative_intensity": 0, "raman_active": false, "kinetic_energy": "Se 66%, Ga 34%"}, {"frequency_cm-1": 46, "symmetry": "B3u (∥ a)", "relative_intensity": 0, "raman_active": false, "kinetic_energy": "Se 66%, Ga 31%"}, {"frequency_cm-1": 54, "symmetry": "B2g", "relative_intensity": null, "raman_active": true, "kinetic_energy": "Ba 54%, Se 44%"}, {"frequency_cm-1": 62, "symmetry": "Au", "relative_intensity": null, "raman_active": false, "kinetic_energy": "Se 58%, Ga 42%"}, {"frequency_cm-1": 62, "symmetry": "B3u (∥ a)", "relative_intensity": 3, "raman_active": false, "kinetic_energy": "Ba 64%, Se 23%"}, {"frequency_cm-1": 73, "symmetry": "B3g", "relative_intensity": null, "raman_active": true, "kinetic_energy": "Se 60%, Ga 35%"}, {"frequency_cm-1": 82, "symmetry": "B2g", "relative_intensity": null, "raman_active": true, "kinetic_energy": "Se 48%, Ga 35%, Ba 17%"}, {"frequency_cm-1": 85, "symmetry": "B2u (∥ b)", "relative_intensity": 6, "raman_active": false, "kinetic_energy": "Ba 56%, Se 29%"}, {"frequency_cm-1": 86, "symmetry": "B1g", "relative_intensity": null, "raman_active": true, "kinetic_energy": "Ga 43%, Se 42%, Ba 16%"}, {"frequency_cm-1": 86, "symmetry": "B1u (∥ c)", "relative_intensity": 5, "raman_active": false, "kinetic_energy": "Ba 51%, Se 33%, Ga 16%"}, {"frequency_cm-1": 93, "symmetry": "Ag", "relative_intensity": null, "raman_active": true, "kinetic_energy": "Ga 54%, Se 46%"}, {"frequency_cm-1": 99, "symmetry": "B2g", "relative_intensity": null, "raman_active": true, "kinetic_energy": "Se 89%"}, {"frequency_cm-1": 107, "symmetry": "B3g", "relative_intensity": null, "raman_active": true, "kinetic_energy": "Se 73%, Ba 23%"}, {"frequency_cm-1": 109, "symmetry": "B1g", "relative_intensity": null, "raman_active": true, "kinetic_energy": "Ba 81%"}, {"frequency_cm-1": 119, "symmetry": "B3g", "relative_intensity": null, "raman_active": true, "kinetic_energy": "Se 88%"}, {"frequency_cm-1": 123, "symmetry": "Au", "relative_intensity": null, "raman_active": false, "kinetic_energy": "Se 99%"}, {"frequency_cm-1": 127, "symmetry": "B3u (∥ a)", "relative_intensity": 1, "raman_active": false, "kinetic_energy": "Se 84%"}, {"frequency_cm-1": 130, "symmetry": "B2u (∥ b)", "relative_intensity": 13, "raman_active": false, "kinetic_energy": "Se 79%, Ba 17%"}, {"frequency_cm-1": 132, "symmetry": "B2g", "relative_intensity": null, "raman_active": true, "kinetic_energy": "Se 65%, Ba 26%"}, {"frequency_cm-1": 135, "symmetry": "B1u (∥ c)", "relative_intensity": 17, "raman_active": false, "kinetic_energy": "Se 72%, Ba 26%"}, {"frequency_cm-1": 153, "symmetry": "Ag", "relative_intensity": null, "raman_active": true, "kinetic_energy": "Se 66%, Ga 34%"}, {"frequency_cm-1": 154, "symmetry": "B1g", "relative_intensity": null, "raman_active": true, "kinetic_energy": "Se 69%, Ga 30%"}, {"frequency_cm-1": 175, "symmetry": "B3u (∥ a)", "relative_intensity": 0, "raman_active": false, "kinetic_energy": "Se 100%"}, {"frequency_cm-1": 179, "symmetry": "B2u (∥ b)", "relative_intensity": 2, "raman_active": false, "kinetic_energy": "Se 96%"}, {"frequency_cm-1": 199, "symmetry": "B1g", "relative_intensity": null, "raman_active": true, "kinetic_energy": "Se 79%, Ga 21%", "motion": "stretches Ga–Se"}, {"frequency_cm-1": 199, "symmetry": "Ag", "relative_intensity": null, "raman_active": true, "kinetic_energy": "Se 77%, Ga 23%", "motion": "stretches Ga–Se"}, {"frequency_cm-1": 203, "symmetry": "B3g", "relative_intensity": null, "raman_active": true, "kinetic_energy": "Ga 51%, Se 49%", "motion": "stretches Ga–Se"}, {"frequency_cm-1": 208, "symmetry": "B2g", "relative_intensity": null, "raman_active": true, "kinetic_energy": "Se 54%, Ga 45%", "motion": "stretches Ga–Se"}, {"frequency_cm-1": 212, "symmetry": "Ag", "relative_intensity": null, "raman_active": true, "kinetic_energy": "Se 77%, Ga 23%", "motion": "stretches Ga–Se"}, {"frequency_cm-1": 214, "symmetry": "B3u (∥ a)", "relative_intensity": 100, "raman_active": false, "kinetic_energy": "Ga 65%, Se 35%", "motion": "stretches Ga–Se"}, {"frequency_cm-1": 214, "symmetry": "B1g", "relative_intensity": null, "raman_active": true, "kinetic_energy": "Se 74%, Ga 24%", "motion": "stretches Ga–Se"}, {"frequency_cm-1": 215, "symmetry": "B2u (∥ b)", "relative_intensity": 7, "raman_active": false, "kinetic_energy": "Ga 63%, Se 37%", "motion": "stretches Ga–Se"}, {"frequency_cm-1": 250, "symmetry": "B1u (∥ c)", "relative_intensity": 39, "raman_active": false, "kinetic_energy": "Ga 58%, Se 42%", "motion": "stretches Ga–Se"}, {"frequency_cm-1": 253, "symmetry": "B3u (∥ a)", "relative_intensity": 22, "raman_active": false, "kinetic_energy": "Ga 60%, Se 40%", "motion": "stretches Ga–Se"}, {"frequency_cm-1": 253, "symmetry": "B2u (∥ b)", "relative_intensity": 34, "raman_active": false, "kinetic_energy": "Ga 60%, Se 40%", "motion": "stretches Ga–Se"}, {"frequency_cm-1": 271, "symmetry": "Au", "relative_intensity": null, "raman_active": false, "kinetic_energy": "Ga 57%, Se 43%", "motion": "stretches Ga–Se"}, {"frequency_cm-1": 290, "symmetry": "Ag", "relative_intensity": null, "raman_active": true, "kinetic_energy": "Ga 66%, Se 34%", "motion": "stretches Ga–Se"}, {"frequency_cm-1": 291, "symmetry": "B1g", "relative_intensity": null, "raman_active": true, "kinetic_energy": "Ga 70%, Se 30%", "motion": "stretches Ga–Se"}]}, "ground_state": {"method": "r²SCAN+rVV10", "program": "dft", "energy_above_hull_meV_per_atom": 0, "magnetic_order": "none"}, "notes_on_the_results": {"notes": ["The Born charges, as means over directions and each element's atoms, are 2.68 for Ba, 2.49 for Ga and −1.92 for Se."]}, "run_times": {"this_property": ["r²SCAN+rVV10 finite-difference Γ-point phonons with their ground state (14 atoms, 48 k-points): 32 s on one H100 GPU.", "r²SCAN DFPT permittivity and Born charges with their ground state (14 atoms, 48 k-points, 256-point k-mesh for the field's response in a reduced basis): 4.5 min on 16 vCPUs (AMD EPYC).", "Together these used 72 vCPU-minutes and 32 s of an H100."]}}